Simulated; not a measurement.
{"formula": "CsRbGeOS2", "space_group": "C2/m", "property": "relaxed structure and formation energy", "method": {"name": "r²SCAN+rVV10", "program": "dft"}, "notes": ["A learned potential took the relaxation's first steps, and DFT finished it. No distortion of lower symmetry was looked for, except any that an order of spins or orbitals brings, so the crystal may be unstable against one.", "The hull is built from a list of measured and predicted phases of these elements, in the same method. Most of those were relaxed by a learned potential and then loosely by DFT, which in a few left the potential's cell as it was.", "A label such as S1 counts that element's sites, in the structure's order.", "Our list of phases has no other structure of this formula, so none was compared.", "The gap in r²SCAN+rVV10 is typically 20 to 30% too narrow, by our tests."], "values": {"formation_energy_eV_per_atom": -1.429, "energy_above_hull_meV_per_atom": 13, "cohesive_energy_eV_per_atom": 3.87, "band_gap_eV": 3.35, "gap_is_direct": false, "least_direct_gap_eV": 3.38, "density_g_per_cm3": 3.51, "volume_Å3_per_atom": 29.25, "magnetic_order": "none", "dimensions_of_bonding": 3, "is_polar": false, "nearest_neighbours_Å": {"Ge–O": 1.84, "Ge–S": 2.15, "Rb–S": 3.24, "Cs–O": 3.25}, "neighbours": {"Cs": "2 O at 3.25 Å and 5 S at 3.44 to 3.60 Å [distorted CsO₂S₅ pentagonal bipyramid]", "Rb": "5 S (1 at 3.24, 2 at 3.33 and 2 at 3.46 Å) [RbS₅ square pyramid]", "Ge": "2 O at 1.84 Å (88° apart) and 2 S at 2.15 and 2.16 Å [GeO₂S₂ tetrahedron, angles 88 to 118°]", "O": "2 Ge at 1.84 Å (92° apart) and 2 Cs at 3.25 Å", "S1": "1 Ge at 2.16 Å, 3 Rb (1 at 3.33 and 2 at 3.46 Å) and 2 Cs at 3.44 and 3.60 Å", "S2": "1 Ge at 2.15 Å, 2 Rb at 3.24 and 3.33 Å and 3 Cs (2 at 3.49 and 1 at 3.54 Å)"}, "shortest_distances_of_other_pairs_Å": {"Ge–Ge": 2.66, "Cs–Ge": 3.85}, "lowest_mixture_of_other_formulas": [{"formula": "Rb4GeS4", "space_group": "P-43n", "share_of_atoms": 0.292, "formation_energy_eV_per_atom": -1.255, "structure_is_by_analogy": true}, {"formula": "Rb2Ge4O9", "space_group": "P-3c1", "share_of_atoms": 0.278, "formation_energy_eV_per_atom": -1.973, "structure_is_from": "the Materials Project"}, {"formula": "Cs2GeS3", "space_group": "C2/m", "share_of_atoms": 0.222, "formation_energy_eV_per_atom": -1.163, "structure_is_by_analogy": true}, {"formula": "Cs4GeS4", "space_group": "P-43n", "share_of_atoms": 0.208, "formation_energy_eV_per_atom": -1.289, "structure_is_by_analogy": true}], "energy_above_that_mixture_meV_per_atom": 13}, "structure": {"cell": {"a": 13.896, "b": 6.836, "c": 9.489, "beta": 128.85}, "sites": [["Cs", "4i", 0.0624, 0, 0.3049], ["Rb", "4i", 0.3112, 0, 0.2024], ["Ge", "4i", 0.3925, 0, 0.833], ["O", "4g", 0, 0.3135, 0], ["S", "4i", 0.2182, 0, 0.7828], ["S", "4i", 0.3893, 0, 0.6033]], "relaxed_in": "r²SCAN+rVV10", "before_relaxation": {"source": "a calculated one from the Open Quantum Materials Database", "space_group": "C2/m", "cell": {"a": 13.918, "b": 6.944, "c": 9.583, "beta": 127.29}, "sites": [["Cs", "4i", 0.0706, 0, 0.3267], ["Rb", "4i", 0.309, 0, 0.1993], ["Ge", "4i", 0.3947, 0, 0.8363], ["O", "4g", 0, 0.3132, 0], ["S", "4i", 0.2204, 0, 0.7882], ["S", "4i", 0.3942, 0, 0.6086]]}}, "notes_on_the_results": {"notes": ["Through its 2 O and 2 S, Ge shares an edge with 1 Ge. That count leaves out Cs and Rb.", "The formation energy is relative to bcc Cs, bcc Rb, diamond Ge, O₂ molecules and orthorhombic S₈.", "No moments survive from a start with parallel spins.", "The band gap is indirect, from the zone-boundary point k = (1, 0, 0) to Γ. The least direct gap lies at Γ. Here k is in the reciprocal axes of the conventional cell."], "on_the_method": {"known_error": "On compounds with a large volume per atom in our tests, it missed measured formation enthalpies by 0.06 eV per atom and volumes by 1.7% on average. Its competing phases and elements may have used any of our builds. Put on one zero, their energies agreed within 0.13 meV per atom in nine of ten, but about one magnetic run in fifty ended in another state."}}, "run_times": {"relaxation_and_ground_state": ["The learned potential PET-MAD, first guess at the structure, which DFT may not use (12 atoms): 13 s on 4 vCPUs (AMD EPYC).", "r²SCAN+rVV10 single point (12 atoms, 30 k-points, spin-polarised): 17 s on 4 vCPUs (Intel Xeon).", "r²SCAN+rVV10 single point (12 atoms, 120 k-points): 14 s on 16 vCPUs (Intel Xeon).", "r²SCAN+rVV10 relaxation (12 atoms, 30 k-points, 5 steps): 7 s on 16 vCPUs (AMD EPYC).", "r²SCAN+rVV10 single point with band energies (12 atoms, 36 k-points, bands at 61 k-points): 6 s on 16 vCPUs (AMD EPYC).", "r²SCAN+rVV10 single point with band energies (12 atoms, 36 k-points, bands at 10 k-points): 13 s on 4 vCPUs (Intel Xeon).", "Together these used 10 vCPU-minutes."]}}